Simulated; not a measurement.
{"formula": "OsO4", "space_group": "I-42m", "property": "Bader charges", "method": {"name": "r²SCAN+rVV10, with Bader's analysis of the density", "program": "our DFT code", "known_error": "In our tests on over 100 crystals, our DFT code's and VASP's mean charges of an element differed by 0.01 e in the median, and by about 0.3 e at most, in perchlorates, where our DFT code's match a calculation with all the electrons."}, "notes": ["A Bader charge is not an oxidation state: in a salt it's usually smaller, and in an alloy it also counts how the atoms share the space.", "Our own script averages the atoms' charges, and gives any maximum of the density on a bond between two like atoms of a non-metal or metalloid to those atoms.", "The values leave out spin–orbit coupling.", "The remaining notes are on the crystal's structure and ground state.", "In a crystal of molecules, the gap in r²SCAN+rVV10 was typically 35 to 45% narrower than by G₀W₀ in our tests."], "values": {"mean_charges_e": {"Os": 2.84, "O": -0.71}, "mean_basin_volumes_Å3": {"Os": 11.9, "O": 15.8}}, "structure": {"cell": {"a": 4.34, "c": 7.984}, "sites": [["Os", "2a", 0, 0, 0], ["O", "8i", 0.2267, 0.2267, 0.1219]], "relaxed_in": "r²SCAN+rVV10", "starting_structure": "a calculated one from the Materials Project"}, "ground_state": {"method": "r²SCAN+rVV10", "program": "our DFT code", "energy_above_hull_meV_per_atom": 6, "magnetic_order": "none"}, "notes_on_the_results": {"notes": ["The remaining notes are on the crystal's structure and ground state.", "The crystal's relaxation began in space group C2 with 5 atoms in the primitive cell, and ended within 0.03 Å of the higher symmetry of space group I-42m.", "The crystal lies 6 meV per atom above another structure of this formula, one from the Materials Project in space group C2/c."]}, "run_times": {"this_property": ["Our DFT code, r²SCAN+rVV10 single point with Bader charges (5 atoms, 600 k-points): 12 s on 4 vCPUs (AMD EPYC)."]}}